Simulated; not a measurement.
{"formula": "Ag2PbAlF8", "space_group": "P-1", "property": "relaxed structure and formation energy", "method": {"name": "r²SCAN", "program": "dft", "known_error": "On oxides and halides in our tests, it missed measured formation enthalpies by 0.07 eV per atom and volumes by 1% on average. Its competing phases and elements may have used any of our builds. Put on one zero, their energies agreed within 0.13 meV per atom in nine of ten, but about one magnetic run in fifty ended in another state."}, "notes": ["A learned potential took the relaxation's first steps, and DFT finished it. No distortion of lower symmetry was looked for, except any that an order of spins or orbitals brings, so the crystal may be unstable against one.", "The values with spin–orbit coupling rest on a further run, with no atom moved and the spins started along c. All the others leave it out. In our tests on four compounds of Pb, formation energies lay 0.12 eV per atom below measured enthalpies on average without the coupling, and 0.03 below with it.", "The hull is built from a list of measured and predicted phases of these elements, in the same method. Most of those were relaxed by a learned potential and then loosely by DFT, which in a few left the potential's cell as it was.", "In our tests the cohesive energies of 22 transition metals missed by 0.4 eV per atom on average, and a compound carries its elements' errors in proportion.", "Without spin–orbit coupling, which lowers free atoms of Tl, Pb, Bi and Po, the cohesive energy is too high.", "A label such as F1 counts that element's sites, in the structure's order.", "The formation energy is relative to fcc Ag, fcc Pb, fcc Al and F₂ molecules.", "Our list of phases has no other structure of this formula, so none was compared.", "r²SCAN can choose the wrong magnetic order, or give one to a crystal that really has none."], "caution": "Some of these results are doubtful; see the notes after them.", "structure": {"cell": {"a": 4.685, "b": 5.237, "c": 6.975, "alpha": 93.89, "beta": 90.8, "gamma": 93.54}, "sites": [["Ag", "2i", 0.4615, 0.4844, 0.7341], ["Pb", "1a", 0, 0, 0], ["Al", "1b", 0, 0, 0.5], ["F", "2i", 0.12, 0.7889, 0.3026], ["F", "2i", 0.1529, 0.8157, 0.6819], ["F", "2i", 0.3208, 0.2141, 0.492], ["F", "2i", 0.4519, 0.26, 0.0084]], "relaxed_in": "r²SCAN", "before_relaxation": {"source": "a calculated one from the Alexandria database", "space_group": "P-1", "cell": {"a": 4.935, "b": 5.335, "c": 7.017, "alpha": 93.27, "beta": 90.62, "gamma": 92.38}, "sites": [["Ag", "2i", 0.4668, 0.484, 0.7322], ["Pb", "1a", 0, 0, 0], ["Al", "1b", 0, 0, 0.5], ["F", "2i", 0.1398, 0.8047, 0.3029], ["F", "2i", 0.1605, 0.8218, 0.6838], ["F", "2i", 0.2954, 0.2263, 0.497], ["F", "2i", 0.4033, 0.2732, 0.0158]]}}, "values": {"formation_energy_eV_per_atom": -2.411, "energy_above_hull_meV_per_atom": 65, "cohesive_energy_eV_per_atom": 4.01, "band_gap_eV": 0.23, "gap_is_direct": false, "least_direct_gap_eV": 0.33, "density_g_per_cm3": 5.87, "volume_Å3_per_atom": 14.2, "magnetic_order": "ferromagnetic", "kind_of_order_is_decided_in_this_method": false, "net_moment_μB_per_formula_unit": 1.0, "formation_energy_with_spin_orbit_eV_per_atom": -2.38, "band_gap_with_spin_orbit_eV": 0.23, "dimensions_of_bonding": 3, "is_polar": false, "nearest_neighbours_Å": {"Al–F": 1.81, "Ag–F": 2.18, "Pb–F": 2.44}, "neighbours": {"Ag": "6 F at 2.18 to 2.50 Å [1 more F at 3.00 Å]", "Pb": "6 F (2 at 2.44, 2 at 2.49 and 2 at 2.52 Å) [2 more F at 2.98 Å]", "Al": "6 F (2 at 1.81 and 4 at 1.82 Å) [AlF₆ octahedron, angles 87 to 93°]", "F1 and F2": "1 Al at 1.81 to 1.82 Å, 1 Ag at 2.37 to 2.50 Å and 1 Pb at 2.49 to 2.52 Å", "F3": "1 Al at 1.82 Å and 2 Ag at 2.20 and 2.49 Å", "F4": "2 Ag at 2.18 and 2.31 Å and 1 Pb at 2.44 Å"}, "shortest_distances_of_other_pairs_Å": {"Ag–Ag": 3.3, "Pb–Al": 3.49, "Ag–Al": 3.53, "Ag–Pb": 3.82}, "lowest_mixture_of_other_formulas": [{"formula": "Pb3Al2F12", "space_group": "P2_1/c", "share_of_atoms": 0.354, "formation_energy_eV_per_atom": -3.201, "structure_is_from": "the Materials Project"}, {"formula": "Ag2AlF5", "space_group": "Immm", "share_of_atoms": 0.333, "formation_energy_eV_per_atom": -2.545, "structure_is_from": "Alexandria"}, {"formula": "AgF2", "space_group": "Pbca", "share_of_atoms": 0.188, "formation_energy_eV_per_atom": -1.328, "structure_is_from": "the Materials Project"}, {"formula": "AgPbF4", "space_group": "I4/mcm", "share_of_atoms": 0.125, "formation_energy_eV_per_atom": -1.962, "structure_is_from": "Alexandria"}], "energy_above_that_mixture_meV_per_atom": 65}, "notes_on_the_results": {"notes": ["The lowest orders that were compared lie within 1 meV per magnetic atom of each other, so in this method the crystal would order only below about 10 K, if at all, unless other pairs of spins couple more strongly.", "Through its 6 F, Ag shares edges with 2 Ag, and corners with 4 Pb and 4 Al. Through its 6 F, Pb shares edges with 2 Al, and corners with 8 Ag. Through its 6 F, Al shares edges with 2 Pb, and corners with 8 Ag.", "The magnetic order is undecided, since the lowest states are too close to rank with confidence.", "The gap depends on the order: in r²SCAN and on the same k-points, another state, with opposed spins and no net moment, has a gap that is 0.15 eV wider.", "The band gap is indirect, from a point near k = (0.45, 0.01, 0.18) to the zone-boundary point k = (0, 0.5, −0.5). Both edges of the gap belong to the minority spin. The least direct gap within one spin lies at a point near k = (0.34, 0.09, 0.3). Here k is in the reciprocal axes of the conventional cell.", "Spin–orbit coupling changes the gap by at most a third, and on average narrows the direct gaps by under a third of the least one, so the bands are taken not to be inverted by it.", "Without a U, the gap in r²SCAN of a compound with moments on an open d shell can be several times too narrow."]}, "run_times": {"relaxation_and_ground_state": ["The learned potential PET-MAD, first guess at the structure, which DFT may not use (12 atoms): 15 s on 4 vCPUs (AMD EPYC).", "r²SCAN single point, 2 runs (12 atoms): 16 s (108 k-points, light settings) and 18 s (60 k-points, spin-polarised) on 4 vCPUs (Intel Xeon).", "r²SCAN single point, 30 runs (spin-polarised): from 6 s (24 atoms, 54 k-points, light settings) to 77 s (24 atoms, 128 k-points) on 16 vCPUs, summing to 9.8 min.", "r²SCAN relaxation (12 atoms, 108 k-points, spin-polarised, 9 steps): 29 s on 16 vCPUs (Intel Xeon).", "r²SCAN single point with band energies, 3 runs (12 atoms, spin-polarised): from 10 s (72 k-points, bands at 23 k-points) to 34 s (256 k-points, bands at 380 k-points) on 16 vCPUs (Intel Xeon), summing to 73 s.", "r²SCAN+SOC single point with band energies, 2 runs (12 atoms, 72 k-points): 25 s (with a search for the band edges over many further k-points) and 32 s (bands at 23 k-points) on 16 vCPUs (Intel Xeon).", "Together these used 3.4 vCPU-hours."]}}